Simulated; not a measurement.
{"formula": "C10H14O3", "space_group": "P2_1", "property": "band gap", "method": {"name": "HSE06, without phonons or spin–orbit coupling, but for the values that name the coupling", "program": "dft", "known_error": "In our tests on crystals of molecules or rare-gas atoms, HSE06's gap was 2 to 4.6 eV narrower than our G₀W₀'s and 3.8 narrower than one measured band gap, though 0.3 above one edge of absorption."}, "notes": ["Coordinates of k are in the reciprocal axes of the conventional cell."], "values": {"band_gap_eV": 4.6, "gap_type": "direct", "valence_top_at": "zone-boundary point k = (0.5, 0, −0.5)", "conduction_bottom_at": "zone-boundary point k = (0.5, 0, −0.5)", "least_direct_gap_eV": 4.6, "band_gap_with_spin_orbit_eV": 4.6}, "structure": {"cell": {"a": 7.991, "b": 6.658, "c": 8.338, "beta": 103.17}, "sites": [["C", "2a", 0.0352, 0.002, 0.3385], ["C", "2a", 0.1017, 0.5, 0.9666], ["C", "2a", 0.0969, 0.4084, 0.7996], ["C", "2a", 0.2433, 0.4044, 0.097], ["C", "2a", 0.2645, 0.4952, 0.2683], ["C", "2a", 0.4145, 0.3934, 0.3861], ["C", "2a", 0.4094, 0.4185, 0.0406], ["C", "2a", 0.4172, 0.93, 0.6666], ["C", "2a", 0.4094, 0.4317, 0.8686], ["C", "2a", 0.4355, 0.9302, 0.848], ["H", "2a", 0.0231, 0.9768, 0.0034], ["H", "2a", -0.0288, 0.4364, 0.5431], ["H", "2a", -0.0134, 0.6637, 0.6568], ["H", "2a", 0.0772, 0.2458, 0.804], ["H", "2a", 0.1641, 0.977, 0.3186], ["H", "2a", 0.1228, 0.662, 0.9601], ["H", "2a", 0.1456, 0.4759, 0.311], ["H", "2a", 0.2101, 0.2452, 0.1059], ["H", "2a", 0.2889, 0.6568, 0.2627], ["H", "2a", 0.3243, 0.9512, 1.0201], ["H", "2a", 0.3205, 0.817, 0.614], ["H", "2a", 0.3902, 0.2316, 0.3844], ["H", "2a", 0.3613, 0.076, 0.6223], ["H", "2a", 0.4269, 0.4443, 0.5125], ["O", "2a", 0.2879, 0.949, 0.8947], ["O", "2a", 0.262, 0.434, 0.7539], ["O", "2a", 0.4567, 0.9459, 0.184]], "relaxed_in": "r²SCAN+rVV10", "starting_structure": "a measured one from the Crystallography Open Database"}, "ground_state": {"method": "r²SCAN+rVV10", "program": "dft", "energy_above_hull_meV_per_atom": 125, "band_gap_eV": 3.71, "magnetic_order": "none"}, "notes_on_the_results": {"notes": ["Spin–orbit coupling doesn't change the gap in r²SCAN on this structure, and so is taken not to change HSE06's.", "The remaining notes are on the crystal's structure and ground state.", "Its volume ends 9% smaller and its cell's b ends 7% shorter than in the measured structure from which it began. The calculation leaves out thermal and zero-point expansion."]}, "run_times": {"this_property": ["HSE06 single point with band energies (54 atoms, 18 k-points, bands at 6 k-points): 24 s on 16 vCPUs (AMD EPYC).", "r²SCAN single point, 2 runs (54 atoms): 8 s (24 k-points) and 20 s (90 k-points) on 16 vCPUs (AMD EPYC).", "r²SCAN single point with band energies, 3 runs (54 atoms, 24 k-points): from 12 s (bands at 10 k-points) to 28 s (bands at 73 k-points) on 16 vCPUs (AMD EPYC), summing to 56 s.", "r²SCAN+SOC single point with band energies (54 atoms, 24 k-points, with a search for the band edges over many further k-points): 88 s on 16 vCPUs (AMD EPYC).", "Together these used 52 vCPU-minutes.", "Of these, the runs added for a study of the band edges with spin–orbit coupling (methods run: r²SCAN, r²SCAN+SOC) used 46 vCPU-minutes.", "A calculation may also rest on runs that weren't added for it."]}}